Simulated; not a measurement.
{"formula": "CaY2ZrAs4", "space_group": "P2/m", "property": "Bader charges", "method": {"name": "r²SCAN, with Bader's analysis of the density", "program": "our DFT code", "known_error": "In our tests on over 100 crystals, our DFT code's and VASP's mean charges of an element differed by 0.01 e in the median, and by about 0.3 e at most, in perchlorates, where our DFT code's match a calculation with all the electrons."}, "notes": ["A Bader charge is not an oxidation state: in a salt it's usually smaller, and in an alloy it also counts how the atoms share the space.", "Our own script averages the atoms' charges, and gives any maximum of the density on a bond between two like atoms of a non-metal or metalloid to those atoms.", "Electrons between the atoms, as in an electride, count as an atom's unless the density has a maximum there."], "structure": {"cell": {"a": 6.997, "b": 4.057, "c": 7.073, "beta": 109.06}, "sites": [["Ca", "1a", 0, 0, 0], ["Y", "1e", 0.5, 0.5, 0], ["Y", "1g", 0.5, 0, 0.5], ["Zr", "1f", 0, 0.5, 0.5], ["As", "2m", 0.2395, 0, 0.7374], ["As", "2n", 0.2464, 0.5, 0.2612]], "relaxed_in": "r²SCAN", "starting_structure": "a calculated one from the Alexandria database"}, "values": {"mean_charges_e": {"Ca": 1.39, "Y": 1.81, "Zr": 1.84, "As": -1.71}, "mean_basin_volumes_Å3": {"Ca": 13.1, "Y": 15.6, "Zr": 15.1, "As": 32.6}}, "ground_state": {"method": "r²SCAN", "program": "our DFT code", "energy_above_hull_meV_per_atom": 47, "magnetic_order": "none"}, "run_times": {"this_property": ["Our DFT code, r²SCAN single point with Bader charges (8 atoms, 432 k-points): 10 s on 16 vCPUs (AMD EPYC)."]}}